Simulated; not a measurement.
{"material": "amorphous In₅₃Ga₂₇Zn₂₀ oxide", "family": "amorphous oxide semiconductors", "design": {"base": "In", "second": "Zn", "second_percent": 20, "third": "Ga", "third_percent": 27, "fourth": null, "fourth_percent": 0}, "nominal_atomic_percent": {"Ga": 11.25, "In": 22.08, "O": 58.33, "Zn": 8.33}, "method": "The learned potential PET-MAD-S 1.6 cooled 6 melts of about 99 atoms (starting temperature 2900 to 3600 K) at 64 to 78 K/ps, with its pressure corrected to DFT's, to 45% of their starting temperature, and then to 300 K in a few ps. r²SCAN+rVV10 then relaxed each glass's atoms and volume at 0 K. Springs kept the hot anions from pairing. So fast a quench leaves more disorder than a real glass has, and the composition may really crystallise or unmix. VASP then calculated the cells in r²SCAN+rVV10 at one k-point, without spin. A cell counts as relaxed if no force is over 0.15 eV/Å. A learned potential proposes how the ions follow a strain or a field, and directions in which it slides are pinned. That can leave one cell's modulus a fifth too high. The moduli are Voigt's averages, an upper bound. Neighbours are counted within 1.32 times the cation's usual distance to its three nearest anions, and their means are over the cations. The mean bond length averages each kind of bond's median. The formation energy is from the elements' crystals and molecules, whose runs had their own cutoff and k-meshes, with no correction. The electrons' responses are plain r²SCAN's. ε∞ is from our DFT code, by perturbation theory on a 3×3×3 mesh, with the cells as VASP had relaxed them. The ions' part of κ is VASP's, with Born charges from a finite field at one k-point. The spectrum is VASP's, of independent electrons on a 3×3×3 mesh, with the empty bands raised by HSE06's shift. Tauc's line is fitted where α is 30,000 to 200,000 per cm, and no gap is given where it ends well below the cells' lowest transitions. The index is at 633 nm, from our DFT code's ε∞, with that spectrum's dispersion.", "check_against_measurements": {"summary": "Against measurements on dense films and bulk glasses of oxides and oxynitrides, this method's mean error, and its root-mean-square error in a change, were: density 1% low and 5% (45 cases); Young's modulus 18% low and 21% (29 cases); index 1% high and 3% (34 cases); dielectric constant κ 3% low and 37% (76 cases); Tauc gap 13% low and 23% (31 cases, and 1 with no value). Over amorphous materials of all sorts, they were 1% high and 2% for 50 bond lengths, and 1% high and 13% for 53 coordination numbers. No formation energy or thermal conductivity was compared. Those cases had ε∞ from VASP's finite field at one k-point, so the index and κ with our DFT code's ε∞ haven't been compared with measurements.", "properties": {"density": {"bar": "met", "least_change_taken_as_resolved": "12%"}, "Young's modulus": {"bar": "missed, with an error in a change of 21% (23% among films), against a bar of 11% and 64% for predicting no change", "least_change_taken_as_resolved": "26%"}, "refractive index": {"bar": "missed, with an error in a change of 4.1% among films, against a bar of 3.5% and 19% for predicting no change", "least_change_taken_as_resolved": "7%"}, "dielectric constant κ": {"bar": "missed, with an error in a change of 37% (45% among films), against a bar of 15% and 90% for predicting no change", "least_change_taken_as_resolved": "57%"}, "mean bond length": {"bar": "missed, with an error in a change of 2.7% among films, against a bar of 2% and 22% for predicting no change", "least_change_taken_as_resolved": "4%"}, "mean coordination number": {"bar": "missed, with an error in a change of 13% (15% among films), against a bar of 10% and 69% for predicting no change", "least_change_taken_as_resolved": "17%"}}}, "density_g_per_cm3": {"mean": 6.246, "standard_error": 0.05, "cells": 6}, "youngs_modulus_gpa": {"mean": 111.825, "standard_error": 4.125, "cells": 6}, "refractive_index": {"mean": 2.12, "standard_error": 0.003, "cells": 4}, "static_dielectric_constant": {"mean": 15.042, "standard_error": 0.288, "cells": 4}, "mean_coordination": {"mean": 5.081, "standard_error": 0.054, "cells": 6}, "mean_bond_length_angstrom": {"mean": 2.066, "standard_error": 0.005, "cells": 6}, "formation_energy_ev_per_atom": {"mean": -1.801, "standard_error": 0.005, "cells": 6}, "reuss_lower_bound_on_youngs_modulus_gpa": 105.682, "neighbours": {"Ga": {"O": {"number": 4.567, "median_distance_angstrom": 1.891}}, "In": {"O": {"number": 5.603, "median_distance_angstrom": 2.159}}, "O": {"Ga": {"number": 0.884, "median_distance_angstrom": 1.891}, "In": {"number": 2.121, "median_distance_angstrom": 2.159}, "Zn": {"number": 0.621, "median_distance_angstrom": 1.997}}, "Zn": {"O": {"number": 4.388, "median_distance_angstrom": 1.997}}}, "notes_on_the_results": {"remarks": ["HSE06's highest filled and lowest empty levels at Γ, which may be a defect's, lie 2.35, 2.35, 2.50, 2.38 eV apart in the cells. It puts the six levels on each side of the gap 1.15 eV further apart, on average, than r²SCAN does.", "No Tauc gap is given, since the fitted line ends below the cells' lowest transitions.", "The cells' own indices are 2.125, 2.114, 2.126, 2.115, and those cells' mean density is 6.290 g/cm³."]}, "run_times": ["r²SCAN response to a field in our DFT code, 4 runs (96 to 101 atoms): 26 to 32 s each on one H100."]}